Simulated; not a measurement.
{"material": "AlN with Zr on 6.25% of the cation sites and compensating vacancies on 2.08% of the cation sites, as a (0001) film at 0% biaxial strain", "wanted": "its permittivity, stiffness and piezoelectric constants", "series": ["AlN with 3 X on cation sites and 1 cation vacancy, in a cell of 48 formula units, as a film at 0% strain: the element X changes", "AlN with 3 Zr on cation sites and 1 cation vacancy, in a cell of 48 formula units, as a film: the strain changes"], "method": "Plane-wave PAW DFT in our DFT code, at 0 K, in a neutral periodic cell of 48 formula units, Al44Zr3N48, with a smooth cutoff centred at 570 eV (510 in HSE06). Structures were searched with the learned potential PET-MAD, and relaxed on the forces of r²SCAN+rVV10. The cations are in one fixed quasi-random arrangement. Vacancies and guest anions are on the lowest sites that a search of the stress-free phase found. The film is a bulk cell with no surfaces, whose plane is held at this strain from the same composition's stress-free wurtzite phase (positive is tensile). Its height is free. Values in r²SCAN, PBEsol and LDA are each relaxed again in that functional, on its own lattice. Gaps are between the last filled and the first empty level on four k-points that include Γ, after a search for lower electronic states, and HSE06's are on the r²SCAN+rVV10 structures. Optical permittivities and Born charges are by perturbation theory, on k-points that our DFT code refines. The ions' harmonic response, the stiffness and the Berry phases are by finite differences on the k-point (¼, ¼, ¼).", "definitions": "Permittivities are relative and at fixed strain, stiffnesses are at fixed field, and piezoelectric constants are the proper ones. All are those of one domain, with no part from moving walls, hopping defects or a change of phase. Axis 3 is c, from a cation to the anion that it bonds along c, and the tensors are averaged about it. d33f = e33/C33 and e31f = e31 − e33·C13/C33 are a clamped film's, kt² = e33²/(e33² + ε₀·ε33·C33), and the sound speed is the longitudinal one at open circuit. Stiffnesses are the slopes of the stress in the strained state, and C13 is that of σ3. The effective polar frequency is that at which one vibration with all the Born charges' strength would give the ions' part of the permittivity. The shifts are means along axis 3, for a field or a strain along it, and linearity is tested only there. Coordinations are Hoppe's effective ones.", "known_errors": ["Mean errors of r²SCAN+rVV10 against measurements at room temperature, with marks that were set beforehand: undoped wurtzites' stiffness, 5% on 15 values (mark 10%); undoped wurtzites' piezoelectric constants, 17% on 6 values (mark 20%); undoped wurtzites' static permittivity, 8% on 5 values (mark 15%); AlScN's stiffness, 5% on 14 values (mark 10%) and 8% on 6 changes with doping (mark 50%); AlScN's piezoelectric constants e, 10% on 11 values (mark 20%) and 22% on 2 changes with doping (mark 50%); AlScN's piezoelectric constants d, 13% on 7 values (mark 30%); d33 in wurtzite alloys other than AlScN, 57% on 4 values (mark 30%), which misses; their gain in d33, 37% on 6 changes with doping (mark 50%); AlN alloys' coupling, 36% on 7 values (mark 30%) and 65% on 2 changes with doping (mark 50%), which misses; AlN alloys' sound speed, 6% on 5 values (mark 7%) and 20% on 3 changes with doping (mark 50%); AlN alloys' static permittivity, 19% on 8 values (mark 20%); wurtzites' optical permittivity, 12% on 11 values (mark 10%) and 37% on 5 changes with doping (mark 50%), which misses.", "For AlN and its alloys alone, the sizes were off by these amounts: static permittivity −35 to +15% (9 values); constants e −13 to +24% (14 values); constants d −22 to +28% (9 values); coupling −4 to +94% (7 values); stiffness −16 to +14% (19 values); optical permittivity −6 to −3% (3 values).", "Most alloys' measured values are films' or resonators', and laboratories differ by up to about half, so that error may not all be the method's. Strained films, GaN's piezoelectric constants and hosts other than AlN, GaN and ZnO weren't checked against measurements.", "Against denser k-meshes, in three alloys, the semilocal permittivities, stiffnesses and e33 moved by 0.2% at most, and the shears' e by under 2%.", "In 8 polar cells VASP, along our DFT code's patterns of shifts, differed on average by 12.6% in the ions' part of ε33, 1.2% in e33 and 0.3% in C33.", "In 12 nitride alloys, the standard deviation between two or three quasi-random arrangements was 0 to 8% in e33, 1 to 12% in d33f and 0 to 5% in ε33."], "phases": {"wurtzite": {"static_permittivity_33": {"r²SCAN+rVV10": 11.67, "r²SCAN": 11.71, "PBEsol": 12.58, "LDA": 12.25}, "static_permittivity_11": {"r²SCAN+rVV10": 8.35, "r²SCAN": 8.37, "PBEsol": 8.88, "LDA": 8.69}, "optical_permittivity_33": {"r²SCAN+rVV10": 4.67, "r²SCAN": 4.65, "PBEsol": 5.1, "LDA": 5.0}, "optical_permittivity_11": {"r²SCAN+rVV10": 4.45, "r²SCAN": 4.43, "PBEsol": 4.83, "LDA": 4.75}, "e33_C_per_m2": {"r²SCAN+rVV10": 2.09, "r²SCAN": 2.06, "PBEsol": 2.2, "LDA": 2.24}, "e31_C_per_m2": {"r²SCAN+rVV10": -0.62, "r²SCAN": -0.6, "PBEsol": -0.65, "LDA": -0.68}, "e15_C_per_m2": {"r²SCAN+rVV10": -0.28, "r²SCAN": -0.27, "PBEsol": -0.31, "LDA": -0.32}, "d33f_pm_per_V": {"r²SCAN+rVV10": 6.53, "r²SCAN": 6.47, "PBEsol": 7.58, "LDA": 7.37}, "e31f_C_per_m2": {"r²SCAN+rVV10": -1.35, "r²SCAN": -1.3, "PBEsol": -1.49, "LDA": -1.54}, "thickness_coupling_kt2_percent": {"r²SCAN+rVV10": 11.7, "r²SCAN": 11.4, "PBEsol": 13.0, "LDA": 13.2}, "C33_GPa": {"r²SCAN+rVV10": 319, "r²SCAN": 318, "PBEsol": 290, "LDA": 305}, "C11_GPa": {"r²SCAN+rVV10": 369, "r²SCAN": 368, "PBEsol": 343, "LDA": 358}, "C12_GPa": {"r²SCAN+rVV10": 143, "r²SCAN": 141, "PBEsol": 139, "LDA": 147}, "C13_GPa": {"r²SCAN+rVV10": 112, "r²SCAN": 109, "PBEsol": 111, "LDA": 117}, "C44_GPa": {"r²SCAN+rVV10": 114, "r²SCAN": 114, "PBEsol": 104, "LDA": 108}, "sound_speed_along_c_km_per_s": {"r²SCAN+rVV10": 10.21, "r²SCAN": 10.2, "PBEsol": 9.84, "LDA": 9.98}, "gap_eV": {"r²SCAN+rVV10": 2.86, "r²SCAN": 2.87, "PBEsol": 2.43, "LDA": 2.41, "HSE06": 3.71}, "lattice_constants_A": {"r²SCAN+rVV10": [3.149, 4.957], "r²SCAN": [3.153, 4.965], "PBEsol": [3.158, 4.96], "LDA": [3.134, 4.92]}, "what_explains_them_in_r²SCAN+rVV10": {"c_over_a": 1.574, "mean_u": 0.3876, "least_and_most_buckling_of_a_column_A": [0.35, 0.62], "volume_per_cation_site_A3": 21.28, "density_g_per_cm3": 3.467, "by_element": {"Al": {"coordination": 4.0, "bond_A": 1.892, "bader_charge_e": 2.5, "born_charge_11_33_e": [2.57, 2.73], "shift_against_N_pm_per_MV_per_cm": 0.25, "shift_against_N_pm_per_percent_of_strain": 1.04}, "Zr": {"coordination": 3.9, "bond_A": 2.055, "bader_charge_e": 2.31, "born_charge_11_33_e": [3.72, 4.24], "shift_against_N_pm_per_MV_per_cm": 0.73, "shift_against_N_pm_per_percent_of_strain": 2.74}, "N": {"coordination": 3.9, "bond_A": 1.898, "bader_charge_e": -2.44, "born_charge_11_33_e": [-2.59, -2.77]}}, "mean_stress_in_the_plane_GPa": 0.0, "vacancies'_and_guest_anions'_sites": [{"what": "cation vacancy", "bonded_sites": ["N", "N", "N", "N"], "nearest_dopant_A": 3.1}], "effective_polar_frequency_11_33_per_cm": [653, 521], "ions'_part_of_the_permittivity_33": {"linear": 7.0, "between fields of ±1 MV/cm": 6.99}, "with_the_ions_clamped": {"e33_C_per_m2": -0.42, "C33_GPa": 443}, "ions'_part_of_e33_C_per_m2": {"linear": 2.51, "between strains of ±0.5%": 2.51}}}}, "changes": {"from": "AlN with Zr on 6.25% of the cation sites and compensating vacancies on 2.08% of the cation sites, stress-free", "the wurtzite phase's static permittivity along c": {"r²SCAN+rVV10": 0.01, "r²SCAN": 0.0, "PBEsol": 0.0, "LDA": 0.0, "methods_agree_on_the_sign": "too close to tell"}, "the wurtzite phase's e33, in C/m²": {"r²SCAN+rVV10": 0.0, "r²SCAN": 0.0, "PBEsol": 0.0, "LDA": 0.0, "methods_agree_on_the_sign": "too close to tell"}, "the wurtzite phase's d33 with its plane clamped, in pm/V": {"r²SCAN+rVV10": 0.0, "r²SCAN": 0.0, "PBEsol": 0.0, "LDA": 0.01, "methods_agree_on_the_sign": "too close to tell"}, "the wurtzite phase's thickness coupling kt², in %": {"r²SCAN+rVV10": 0.0, "r²SCAN": 0.0, "PBEsol": 0.0, "LDA": 0.0, "methods_agree_on_the_sign": "too close to tell"}, "the wurtzite phase's C33, in GPa": {"r²SCAN+rVV10": 0, "r²SCAN": 0, "PBEsol": 0, "LDA": 0, "methods_agree_on_the_sign": "too close to tell"}}, "r²SCAN+rVV10_structure_of_the_wurtzite_phase": {"cell_A": [[9.447, 0.0, 0.0], [0.0, 10.908, 0.0], [0.0, 0.0, 9.914]], "fractional_positions": {"Al": "0.0009 0.0034 0.0014; 0.1638 0.2540 0.0004; 0.0013 0.1666 0.2508; 0.1640 0.4182 0.2497; 0.9954 0.0005 0.5018; 0.1630 0.2566 0.5028; 0.9992 0.1688 0.7529; 0.1622 0.4196 0.7562; 0.9941 0.4991 0.9998; 0.1656 0.7474 0.0007; 0.0038 0.6649 0.2516; 0.1608 0.9126 0.2449; 0.9988 0.4990 0.5016; 0.1621 0.7452 0.5020; 0.0000 0.6659 0.7497; 0.1620 0.9157 0.7567; 0.3305 0.0010 0.0047; 0.5000 0.2492 0.0042; 0.3294 0.1710 0.2456; 0.4963 0.4101 0.2547; 0.5033 0.2497 0.4989; 0.3303 0.1656 0.7587; 0.3321 0.5004 0.0045; 0.4932 0.7554 0.9932; 0.3286 0.6669 0.2522; 0.5020 0.9167 0.2456; 0.3292 0.5021 0.4983; 0.5066 0.7438 0.5022; 0.3296 0.6710 0.7505; 0.5028 0.9156 0.7547; 0.6682 0.0005 0.9998; 0.8341 0.2528 0.9992; 0.6682 0.1652 0.2492; 0.8369 0.4083 0.2499; 0.6726 0.9989 0.5010; 0.8341 0.2488 0.5016; 0.6701 0.1617 0.7529; 0.8395 0.4178 0.7562; 0.8418 0.7575 0.9937; 0.8371 0.9193 0.2504; 0.6742 0.5022 0.4890; 0.8323 0.7494 0.5010; 0.6734 0.6698 0.7656; 0.8359 0.9178 0.7507", "Zr": "0.3318 0.9993 0.4922; 0.5046 0.4184 0.7490; 0.6679 0.6565 0.2076", "N": "0.0014 0.0023 0.1926; 0.1644 0.2525 0.1924; 0.0024 0.1658 0.4439; 0.1649 0.4191 0.4413; 0.0016 0.0020 0.6925; 0.1679 0.2520 0.6950; 0.0024 0.1655 0.9428; 0.1659 0.4203 0.9464; 0.9980 0.5006 0.1935; 0.1662 0.7476 0.1921; 0.9980 0.6646 0.4432; 0.1519 0.9085 0.4372; 0.0024 0.5016 0.6909; 0.1648 0.7534 0.6923; 0.0018 0.6672 0.9399; 0.1661 0.9154 0.9478; 0.3305 0.0007 0.2029; 0.4989 0.2451 0.1959; 0.3309 0.1803 0.4381; 0.4984 0.4168 0.4542; 0.3309 0.9978 0.7008; 0.4996 0.2333 0.6892; 0.3299 0.1649 0.9488; 0.4791 0.4064 0.9445; 0.3334 0.5005 0.1981; 0.4812 0.7563 0.1856; 0.3334 0.6694 0.4439; 0.5133 0.9094 0.4384; 0.3202 0.5082 0.6887; 0.5016 0.7493 0.6959; 0.3311 0.6669 0.9407; 0.4964 0.9229 0.9445; 0.6681 0.9978 0.1916; 0.8354 0.2438 0.1927; 0.6671 0.1643 0.4416; 0.8390 0.4117 0.4434; 0.6678 0.9969 0.6923; 0.8318 0.2482 0.6917; 0.6660 0.1659 0.9437; 0.8503 0.4071 0.9374; 0.6659 0.4788 0.2203; 0.8533 0.7583 0.1866; 0.6697 0.6686 0.4366; 0.8345 0.9164 0.4422; 0.6849 0.5112 0.6864; 0.8357 0.7530 0.6942; 0.6677 0.6887 0.9563; 0.8372 0.9234 0.9407"}}, "run_times": ["one phase's search with PET-MAD, and its r²SCAN+rVV10 relaxations in our DFT code, 2 runs (95 atoms): 582 to 1,042 s each on 4 vCPUs (AMD EPYC).", "one phase's r²SCAN+rVV10 relaxations in our DFT code as a clamped film, with starts and steps from PET-MAD (95 atoms): 146 s on 8 vCPUs (AMD EPYC).", "r²SCAN+rVV10 relaxations and responses to fields and strains, for 1 phase, in our DFT code (95 atoms): 574 s on 16 vCPUs (AMD EPYC).", "the phases relaxed again in r²SCAN, in our DFT code, with steps from PET-MAD (95 atoms): 92 s on 8 vCPUs (Intel Xeon).", "r²SCAN relaxations and responses to fields and strains, for 1 phase, in our DFT code (95 atoms): 692 s on 16 vCPUs (AMD EPYC 9755).", "the phases relaxed again in PBEsol, in our DFT code, with steps from PET-MAD (95 atoms): 105 s on 8 vCPUs (Intel Xeon).", "PBEsol relaxations and responses to fields and strains, for 1 phase, in our DFT code (95 atoms): 298 s on 16 vCPUs (Intel Xeon).", "the phases relaxed again in LDA, in our DFT code, with steps from PET-MAD (95 atoms): 101 s on 8 vCPUs (Intel Xeon).", "LDA relaxations and responses to fields and strains, for 1 phase, in our DFT code (95 atoms): 1,454 s on 16 vCPUs (Intel Xeon).", "HSE06 single points in our DFT code, with a search for lower electronic states (95 atoms): 291 s on 16 vCPUs (Intel Xeon)."]}